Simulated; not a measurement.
{"formula": "BaMg2Sb2", "space_group": "I4/mmm", "property": "relaxed structure and formation energy", "method": {"name": "r²SCAN+rVV10", "program": "dft"}, "notes": ["A learned potential took the relaxation's first steps, and DFT finished it. No distortion of lower symmetry was looked for, except any that an order of spins or orbitals brings, so the crystal may be unstable against one.", "The values with spin–orbit coupling rest on a further run, with no atom moved. All the others leave it out.", "The hull is built from a list of measured and predicted phases of these elements, in the same method. Most of those were relaxed by a learned potential and then loosely by DFT, which in a few left the potential's cell as it was.", "The formation energy is relative to bcc Ba, hcp Mg and rhombohedral Sb.", "Without spin–orbit coupling, a narrow gap in r²SCAN+rVV10 of a compound of Sb, Te, Hg or Tl can be too wide as well as too narrow."], "caution": "Some of these results are doubtful; see the notes after them.", "values": {"formation_energy_eV_per_atom": -0.921, "energy_above_hull_meV_per_atom": 37, "cohesive_energy_eV_per_atom": 3.21, "band_gap_eV": 0.68, "gap_is_direct": false, "least_direct_gap_eV": 0.94, "density_g_per_cm3": 4.68, "volume_Å3_per_atom": 30.48, "magnetic_order": "none", "formation_energy_with_spin_orbit_eV_per_atom": -0.921, "band_gap_with_spin_orbit_eV": 0.61, "least_direct_gap_with_spin_orbit_eV": 0.83, "dimensions_of_bonding": 3, "is_polar": false, "nearest_neighbours_Å": {"Mg–Sb": 2.87, "Ba–Sb": 3.75}, "neighbours": {"Ba": "8 Sb at 3.75 Å [cube]", "Mg": "4 Sb at 2.87 Å and 4 Mg at 3.22 Å", "Sb": "4 Mg at 2.87 Å and 4 Ba at 3.75 Å"}, "shortest_distances_of_other_pairs_Å": {"Sb–Sb": 3.87}, "lowest_mixture_of_other_formulas": [{"formula": "Ba2Mg2Sb3", "space_group": "C2/m", "share_of_atoms": 0.7, "formation_energy_eV_per_atom": -1.034, "structure_is_from": "Alexandria"}, {"formula": "Mg3Sb2", "space_group": "Ia-3", "share_of_atoms": 0.25, "formation_energy_eV_per_atom": -0.492, "structure_is_from": "the Materials Project"}, {"formula": "Mg", "share_of_atoms": 0.05}], "energy_above_that_mixture_meV_per_atom": -75}, "measured": ["Measured on BaMg2Sb2 (Al2CaSi2 type, P-3m1): density 4.47 g/cm³ (X-ray density).", "Measured on BaMg2Sb2 (P-3m1): volume 31.92 Å³/atom (diffraction)."], "structure": {"cell": {"a": 4.55, "c": 14.722}, "sites": [["Ba", "2a", 0, 0, 0], ["Mg", "4d", 0, 0.5, 0.25], ["Sb", "4e", 0, 0, 0.3685]], "relaxed_in": "r²SCAN+rVV10", "before_relaxation": {"source": "a calculated one from the Open Quantum Materials Database", "space_group": "I4/mmm", "cell": {"a": 4.593, "c": 14.779}, "sites": [["Ba", "2a", 0, 0, 0], ["Mg", "4d", 0, 0.5, 0.25], ["Sb", "4e", 0, 0, 0.3699]]}}, "notes_on_the_results": {"notes": ["With a gap as narrow as this crystal's, r²SCAN+rVV10 can put the wrong valley lowest, as it does in Ge.", "The crystal lies 37 meV per atom above another structure of this formula, a measured one (COD 7221202) in space group P-3m1. That structure has a formation energy of −0.958 eV per atom and 32.1 Å³ per atom, and is listed with 5 atoms in its primitive cell. On its own mesh of k-points, that structure's gap is 1.2 eV in r²SCAN+rVV10.", "The Mg₃Sb₂ in the mixture lies 7 meV per atom below its usual form, which is in space group P-3m1 (COD 1539534).", "No moments survive from a start with parallel spins.", "The band gap is indirect, from a point near k = (0.17, 0.17, 0) to the zone-boundary point k = (0, 0, 1). The least direct gap lies at Γ. Here k is in the reciprocal axes of the conventional cell."], "on_the_method": {"known_error": "On compounds with a large volume per atom in our tests, it missed measured formation enthalpies by 0.06 eV per atom and volumes by 1.7% on average. Its competing phases and elements may have used any of our builds. Put on one zero, their energies agreed within 0.13 meV per atom in nine of ten, but about one magnetic run in fifty ended in another state."}}, "run_times": {"relaxation_and_ground_state": ["The learned potential PET-MAD, first guess at the structure, which DFT may not use (5 atoms): 15 s on 4 vCPUs (AMD EPYC).", "r²SCAN+rVV10 single point, 3 runs (5 atoms): from 5 s (72 k-points) to 7 s (243 k-points) on 4 vCPUs (AMD EPYC), summing to 19 s.", "r²SCAN+rVV10 relaxation (5 atoms, 147 k-points, 5 steps): 11 s on 4 vCPUs (AMD EPYC).", "r²SCAN+rVV10 single point with band energies, 4 runs (5 atoms, 147 k-points): from 5 s (bands at 5 k-points) to 13 s (bands at 89 k-points) on 4 vCPUs (AMD EPYC), summing to 33 s.", "r²SCAN+rVV10+SOC single point with band energies (5 atoms, 72 k-points, bands at 10 k-points): 10 s on 4 vCPUs (AMD EPYC).", "Together these used 5.9 vCPU-minutes."]}}